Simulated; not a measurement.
{"formula": "HfCd2In", "space_group": "P4/mmm", "property": "relaxed structure and formation energy", "method": {"name": "r²SCAN", "program": "dft", "known_error": "On alloys and other crystals with few anions or none in our tests, it missed measured formation enthalpies by 0.05 eV per atom and volumes by 1.5% on average. Its competing phases and elements may have used any of our builds. Put on one zero, their energies agreed within 0.13 meV per atom in nine of ten, but about one magnetic run in fifty ended in another state."}, "notes": ["A learned potential took the relaxation's first steps, and DFT finished it. No distortion of lower symmetry was looked for, except any that an order of spins or orbitals brings, so the crystal may be unstable against one.", "The values with spin–orbit coupling rest on a further run, with no atom moved. All the others leave it out.", "The hull is built from a list of measured and predicted phases of these elements, in the same method. Most of those were relaxed by a learned potential and then loosely by DFT, which in a few left the potential's cell as it was.", "In our tests the cohesive energies of 22 transition metals missed by 0.4 eV per atom on average, and a compound carries its elements' errors in proportion.", "The states at the Fermi level are averaged over about 0.1 eV.", "The formation energy is relative to hcp Hf, hcp Cd and tetragonal In.", "Our list of phases has no other structure of this formula, so none was compared."], "values": {"formation_energy_eV_per_atom": -0.143, "energy_above_hull_meV_per_atom": 0, "cohesive_energy_eV_per_atom": 2.87, "band_gap_eV": 0.0, "states_at_fermi_level_per_eV_per_atom": 0.31, "unenhanced_sommerfeld_coefficient_mJ_per_K2_per_mol_of_atoms": 0.74, "density_g_per_cm3": 10.29, "volume_Å3_per_atom": 20.9, "magnetic_order": "none", "formation_energy_with_spin_orbit_eV_per_atom": -0.143, "band_gap_with_spin_orbit_eV": 0.0, "states_at_fermi_level_with_spin_orbit_per_eV_per_atom": 0.32, "dimensions_of_bonding": 3, "is_polar": false, "nearest_neighbours_Å": {"Cd–Cd": 3.05, "Hf–In": 3.05}, "neighbours": {"Hf": "4 In at 3.05 Å and 8 Cd at 3.11 Å [cuboctahedron]", "Cd": "4 Cd at 3.05 Å, 4 Hf at 3.11 Å and 4 In at 3.11 Å [cuboctahedron]", "In": "4 Hf at 3.05 Å and 8 Cd at 3.11 Å [cuboctahedron]"}, "lowest_mixture_of_other_formulas": [{"formula": "HfIn", "space_group": "P4/mmm", "share_of_atoms": 0.5, "formation_energy_eV_per_atom": -0.257, "structure_is_by_analogy": true}, {"formula": "Cd", "share_of_atoms": 0.5}], "energy_above_that_mixture_meV_per_atom": -14}, "structure": {"cell": {"a": 4.313, "c": 4.494}, "sites": [["Hf", "1a", 0, 0, 0], ["Cd", "2e", 0, 0.5, 0.5], ["In", "1c", 0.5, 0.5, 0]], "relaxed_in": "r²SCAN", "before_relaxation": {"source": "a calculated one from the Alexandria database", "space_group": "P4/mmm", "cell": {"a": 4.355, "c": 4.506}, "sites": [["Hf", "1a", 0, 0, 0], ["Cd", "2e", 0, 0.5, 0.5], ["In", "1c", 0.5, 0.5, 0]]}}, "notes_on_the_results": {"notes": ["The relaxed crystal is itself among the listed phases, one from Alexandria.", "No lower state came from starting with parallel or opposed spins."]}, "run_times": {"relaxation_and_ground_state": ["The learned potential PET-MAD, first guess at the structure, which DFT may not use (4 atoms): 11 s on 4 vCPUs (Intel Xeon).", "r²SCAN single point, 13 runs: from 7 s (4 atoms, 400 k-points, light settings) to 18 s (8 atoms, 192 k-points, spin-polarised, light settings) on 4 vCPUs (Intel Xeon), summing to 2.5 min.", "r²SCAN relaxation (4 atoms, 432 k-points, 5 steps): 13 s on 4 vCPUs (Intel Xeon).", "r²SCAN relaxation (4 atoms, 2,420 k-points, 5 steps): 15 s on 16 vCPUs (Intel Xeon).", "r²SCAN single point with band energies (4 atoms, 588 k-points, bands at 249 k-points): 13 s on 4 vCPUs (Intel Xeon).", "r²SCAN single point with density of states (4 atoms, 13×13×13 k-mesh): 34 s on 4 vCPUs (Intel Xeon).", "r²SCAN+SOC single point with density of states (4 atoms, 13×13×13 k-mesh): 29 s on 16 vCPUs (Intel Xeon).", "Together these used 27 vCPU-minutes."]}}